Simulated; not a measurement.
{"formula": "CsZnCrTe3", "space_group": "P2_1/m", "property": "orbital make-up of the electronic states", "method": {"name": "r²SCAN+rVV10, with Löwdin's projections of the states", "program": "our DFT code", "known_error": "In our tests on 61 crystals, our DFT code and VASP agreed within 0.05 eV on a centre and 1 point on a share nine times in ten, but another choice of orbitals often changes a share by 10 to 60% of itself, and typically moves a centre by 0.1 eV, or by 0.3 for an early metal's d and 0.7 for a metal's p."}, "notes": ["Our DFT code projects the states on free atoms' orbitals, made orthogonal by Löwdin's method, and our own script averages over energy, so counts and shares are approximate.", "A shell's centre is the mean energy of the middle 80% of its filled states, over all its element's atoms, and its marks are the means around their 10% and 90% points. Its count includes its share of the bonds, so a formally empty shell has one too.", "In our tests against measurement (in arXiv:1505.05245 and arXiv:2007.11150), r²SCAN put the d states of Zn and Cd 1.6 to 3.2 eV too high.", "Energies are from the valence-band top, and states are counted down to −17 eV. A shell may have gaps between its marks, so its centre is a mean and needn't be a level. Weight in a distant band can pull a mark far out, and the centre too.", "The shares of the highest filled and the lowest empty state are means over any states that are degenerate with them. Those within 0.3 eV can differ, since a flatter band nearby can outweigh that state.", "The rest of the states lies in shells that aren't named, such as most elements' outer s, or in no orbital, as between the atoms. Most metals' empty p shells aren't projected on, so their neighbours' counts and shares take in part of that weight.", "The empty d shell of Cs isn't projected on, so the other atoms' shares take in part of that weight.", "These states are calculated without spin–orbit coupling, which would split Cs 5p and Te 5p.", "The remaining notes are on the crystal's structure and ground state.", "Without a U, the gap in r²SCAN+rVV10 of a compound with moments on an open d shell can be several times too narrow.", "With spin–orbit coupling a gap in r²SCAN+rVV10 is usually too narrow, so it needn't be nearer the real one than the gap without.", "r²SCAN+rVV10 can choose the wrong magnetic order, or give one to a crystal that really has none."], "caution": "The crystal's structure or ground state is in some doubt; see the notes after the results.", "values": {"filled_shells": {"Cs 5p": {"electrons_per_atom": 6.0, "centre_eV": -9.23, "lower_mark_eV": -9.6, "upper_mark_eV": -9.0}, "Zn 3d": {"electrons_per_atom": 10.0, "centre_eV": -7.54, "lower_mark_eV": -7.7, "upper_mark_eV": -7.4}, "Cr 3d": {"electrons_per_atom": 4.8, "centre_eV": -2.13, "lower_mark_eV": -3.8, "upper_mark_eV": -1.2}, "Te 5s": {"electrons_per_atom": 1.8, "centre_eV": -11.17, "lower_mark_eV": -12.0, "upper_mark_eV": -8.2}, "Te 5p": {"electrons_per_atom": 4.8, "centre_eV": -2.55, "lower_mark_eV": -4.7, "upper_mark_eV": -1.0}}, "shares_within_0.3_eV_of_the_valence_band_top_percent": {"Te 5p": 90, "Cr 3d": 4, "Zn 3d": 1, "Te 5s": 1, "the rest": 5}, "shares_within_0.3_eV_of_the_conduction_band_bottom_percent": {"Te 5p": 41, "Cr 3d": 38, "Te 5s": 3, "the rest": 17}, "shares_of_the_highest_filled_state_percent": {"Te 5p": 94, "Te 5s": 1, "Cr 3d": 1, "Zn 3d": 1, "the rest": 4}, "shares_of_the_lowest_empty_state_percent": {"Cr 3d": 42, "Te 5p": 32, "Te 5s": 5, "the rest": 22}, "other_spins_edge_below_the_valence_band_top_eV": 0.16, "other_spins_edge_above_the_conduction_band_bottom_eV": 0.99, "top_and_bottom_have_opposite_spins": false}, "structure": {"cell": {"a": 9.599, "b": 4.176, "c": 10.629, "beta": 113.46}, "sites": [["Cs", "2e", 0.2263, 0.25, 0.2543], ["Zn", "2e", 0.0764, 0.25, 0.6056], ["Cr", "2e", 0.6694, 0.25, 0.1401], ["Te", "2e", 0.1348, 0.25, 0.8647], ["Te", "2e", 0.5208, 0.25, 0.8631], ["Te", "2e", 0.7742, 0.25, 0.4384]], "relaxed_in": "r²SCAN+rVV10", "starting_structure": "a calculated one from the Alexandria database"}, "ground_state": {"method": "r²SCAN+rVV10", "program": "our DFT code", "energy_above_hull_meV_per_atom": 29, "magnetic_order": "ferromagnetic", "kind_of_order_is_decided_in_this_method": false}, "notes_on_the_results": {"notes": ["The highest energy at which Cs 5p holds most of the states is −8.93 eV, and the next band begins 1.15 eV above that.", "The remaining notes are on the crystal's structure and ground state.", "The magnetic order is undecided, since the lowest states are too close to rank with confidence.", "The gap depends on the order: in r²SCAN+rVV10 and on the same k-points, another state, with opposed spins and no net moment, has a gap that is 0.10 eV wider."]}, "run_times": {"this_property": ["Our DFT code, r²SCAN+rVV10 single point with density of states (12 atoms, 84 k-points, 546-point k-mesh for the density of states, spin-polarised): 1.9 min on 16 vCPUs (Intel Xeon)."]}}